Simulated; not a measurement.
{"formula": "ScMn5Ga7", "space_group": "Imm2", "property": "Bader charges", "method": {"name": "r²SCAN, with Bader's analysis of the density", "program": "our DFT code", "known_error": "In our tests on over 100 crystals, our DFT code's and VASP's mean charges of an element differed by 0.01 e in the median, and by about 0.3 e at most, in perchlorates, where our DFT code's match a calculation with all the electrons."}, "notes": ["Sites are numbered by element in the order of the structure's list, and are given only where an element's atoms differ by 0.05 e or more.", "A Bader charge is not an oxidation state: in a salt it's usually smaller, and in an alloy it also counts how the atoms share the space.", "Our own script averages the atoms' charges, and gives any maximum of the density on a bond between two like atoms of a non-metal or metalloid to those atoms.", "Electrons between the atoms, as in an electride, count as an atom's unless the density has a maximum there.", "The remaining notes are on the crystal's structure and ground state.", "A non-collinear magnetic order, of which none was calculated, may be lower.", "r²SCAN can give a metal moments that are too large, or that the real one lacks, and can choose the wrong order.", "r²SCAN's large moments on Mn made several metals' volumes over 5% too large in our tests."], "caution": "The crystal's structure or ground state is in some doubt; see the notes after the results.", "structure": {"cell": {"a": 5.235, "b": 8.804, "c": 8.654}, "sites": [["Sc", "2a", 0, 0, 0], ["Mn", "2b", 0, 0.5, 0.2503], ["Mn", "8e", 0.2471, 0.2512, 0.7433], ["Ga", "2a", 0, 0, 0.3348], ["Ga", "2a", 0, 0, 0.6539], ["Ga", "2b", 0, 0.5, 0.7314], ["Ga", "4d", 0, 0.3049, 0.4878], ["Ga", "4d", 0, 0.3307, -0.0013]], "relaxed_in": "r²SCAN", "starting_structure": "a calculated one from the Alexandria database"}, "values": {"mean_charges_e": {"Sc": 1.54, "Mn": 0.15, "Ga": -0.33}, "charges_of_unlike_sites_e": {"Mn1": 0.22, "Mn2": 0.13, "Ga1": -0.23, "Ga2": -0.35, "Ga3": -0.34, "Ga4": -0.4, "Ga5": -0.29}, "mean_basin_volumes_Å3": {"Sc": 12.2, "Mn": 13.3, "Ga": 17.2}}, "ground_state": {"method": "r²SCAN", "program": "our DFT code", "energy_above_hull_meV_per_atom": 78, "magnetic_order": "antiferromagnetic", "kind_of_order_is_decided_in_this_method": false}, "notes_on_the_results": {"notes": ["The remaining notes are on the crystal's structure and ground state.", "The magnetic order is undecided, since the lowest states are too close to rank with confidence.", "In its magnetic order, a distortion strains the crystal by up to 0.5% and shifts atoms by up to 0.07 Å, which is averaged out in the structure that is given."]}, "run_times": {"this_property": ["Our DFT code, r²SCAN single point with Bader charges (26 atoms, 240 k-points, spin-polarised): 12 min on 16 vCPUs (Intel Xeon)."]}}